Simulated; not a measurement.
{"formula": "Ni5Rh4Ir", "space_group": "C2/m", "property": "plasma frequency and Fermi velocity", "method": {"name": "r²SCAN", "program": "The DFT code and BoltzTraP2 26.3.1", "known_error": "In our tests on 28 metals, its plasma frequencies missed the measured ones by 13% in the median and were mostly too high, most of all in the magnets Fe and FeSn, at 1.7 and 2.6 times the measured."}, "notes": ["BoltzTraP2 interpolated the bands from 10352 irreducible k-points. The sums over the Fermi surface are at 300 K, without spin–orbit coupling. The plasma frequency is Drude's, unscreened. All electrons are taken to have one mean free path λ, which isn't calculated. Correlations that make electrons heavier are left out.", "These are the figures of the magnetic order that is given, and can change much with that order.", "The remaining notes are on the crystal's structure and ground state.", "r²SCAN can give a metal moments that are too large, or that the real one lacks, and can choose the wrong order."], "values": {"plasma_frequency_eV": 4.66, "rms_fermi_velocity_1e5_m_per_s": 3.21, "resistivity_times_mean_free_path_1e-16_ohm_m2": 8.15, "lowest_plasma_frequency_eV": 4.01, "highest_plasma_frequency_eV": 5.25, "resistivity_times_mean_free_path_along_best_axis_1e-16_ohm_m2": 6.84, "resistivity_times_mean_free_path_along_worst_axis_1e-16_ohm_m2": 10.7, "spin_polarisation_of_current_percent": -13}, "structure": {"cell": {"a": 13.331, "b": 3.678, "c": 5.169, "beta": 101.54}, "sites": [["Ni", "2a", 0, 0, 0], ["Ni", "4i", 0.2018, 0, 0.1017], ["Ni", "4i", 0.4009, 0, 0.7033], ["Rh", "4i", 0.2005, 0, 0.6003], ["Rh", "4i", 0.4001, 0, 0.1878], ["Ir", "2c", 0, 0, 0.5]], "relaxed_in": "r²SCAN", "starting_structure": "a calculated one from the Alexandria database"}, "ground_state": {"method": "r²SCAN", "program": "dft", "energy_above_hull_meV_per_atom": 39, "magnetic_order": "ferromagnetic"}, "notes_on_the_results": {"notes": ["The plasma frequency is 5.25 eV along c, 4.65 along b and 4.01 normal to the bc plane, with a root mean square of 4.66.", "The resistivity times λ is 6.84 × 10⁻¹⁶ Ω m² at 3° from c, 7.80 along b and 10.7 at 3° from the normal to the bc plane, with a harmonic mean of 8.15.", "The mean plasma frequency is 3.07 eV for the majority spin and 3.51 eV for the minority spin, which add in squares. In these sums the two spins have 0.37 and 0.63 states per eV and atom, with root-mean-square velocities of 3.48 and 3.04 × 10⁵ m/s. With one relaxation time, the current's spin polarisation is 13%, in favour of the minority spin."]}, "run_times": {"this_property": ["r²SCAN single point with band energies, 47 runs (10 atoms, 756 k-points, spin-polarised): from 27 s to 1.7 min (both of those: bands at 383 k-points) on 16 vCPUs, summing to 33 min.", "BoltzTraP2, band interpolation and Boltzmann transport, 3 runs (10 atoms, 23 bands): from 13 s (181 irreducible k-points) to 19 s (1,318 irreducible k-points) on 4 vCPUs (AMD EPYC), summing to 48 s.", "BoltzTraP2, band interpolation and Boltzmann transport, 2 runs (10 atoms, 23 bands): 38 s (3,455 irreducible k-points) and 6.2 min (10,352 irreducible k-points) on 32 vCPUs (AMD EPYC).", "Together these used 13 vCPU-hours."]}}